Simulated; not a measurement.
{"formula": "Ca7Bi3N2", "space_group": "I4/mmm", "property": "orbital make-up of the electronic states", "method": {"name": "r²SCAN+rVV10, with Löwdin's projections of the states", "program": "our DFT code", "known_error": "In our tests on 61 crystals, our DFT code and VASP agreed within 0.05 eV on a centre and 1 point on a share nine times in ten, but another choice of orbitals often changes a share by 10 to 60% of itself, and typically moves a centre by 0.1 eV, or by 0.3 for an early metal's d and 0.7 for a metal's p."}, "notes": ["Our DFT code projects the states on free atoms' orbitals, made orthogonal by Löwdin's method, and our own script averages over energy, so counts and shares are approximate.", "A shell's centre is the mean energy of the middle 80% of its filled states, over all its element's atoms, and its marks are the means around their 10% and 90% points. Its count includes its share of the bonds, so a formally empty shell has one too.", "What a shell has below the lowest energy that is counted, as in the 2s bands of N, O and F, is left out, so its count can be short.", "Energies are from the Fermi level, and states are counted down to −12 eV, or −17 for Bi 6s. A shell may have gaps between its marks, so its centre is a mean and needn't be a level. Weight in a distant band can pull a mark far out, and the centre too.", "Densities of states are of both spins, and are converged to about 5%, except beside narrow peaks and in dips. Those at the Fermi level are averaged over about 0.1 eV, so beside a steep edge they take in its tail.", "The rest of the states lies in shells that aren't named, such as most elements' outer s, or in no orbital, as between the atoms. Most metals' empty p shells aren't projected on, so their neighbours' counts and shares take in part of that weight.", "The empty d shell of Ca is projected on for the shares, and not for the counts.", "The d shell of Ca is wide enough to take in part of the neighbours' states, so its weight at the Fermi level can be too high.", "These states are calculated without spin–orbit coupling, which would split Bi 6p."], "structure": {"cell": {"a": 4.832, "c": 25.872}, "sites": [["Ca", "2a", 0, 0, 0], ["Ca", "4e", 0, 0, 0.1914], ["Ca", "8g", 0, 0.5, 0.095], ["Bi", "2b", 0, 0, 0.5], ["Bi", "4e", 0, 0, 0.3172], ["N", "4e", 0, 0, 0.0948]], "relaxed_in": "r²SCAN+rVV10", "starting_structure": "a calculated one from the Alexandria database"}, "values": {"filled_shells": {"Bi 6s": {"electrons_per_atom": 1.8, "centre_eV": -9.79, "lower_mark_eV": -10.2, "upper_mark_eV": -9.4}, "Bi 6p": {"electrons_per_atom": 4.8, "centre_eV": -1.18, "lower_mark_eV": -2.5, "upper_mark_eV": -0.3}, "N 2p": {"electrons_per_atom": 4.9, "centre_eV": -1.26, "lower_mark_eV": -2.4, "upper_mark_eV": -0.6}}, "states_at_the_fermi_level_per_eV_per_atom": 0.27, "mean_states_per_eV_per_atom_in_ranges_from_the_fermi_level": {"−1.5 to 0 eV": 1.05, "−0.3 to 0 eV": 0.43, "0 to 0.3 eV": 0.19, "0 to 1.5 eV": 0.056}, "shares_at_the_fermi_level_percent": {"Bi 6p": 54, "Ca 3d": 22, "N 2p": 22, "the rest": 2}, "states_at_the_fermi_level_per_eV_per_atom_of_its_element": {"Ca 3d": 0.1, "Bi 6s": 0.003, "Bi 6p": 0.58, "N 2p": 0.35}}, "ground_state": {"method": "r²SCAN+rVV10", "program": "our DFT code", "energy_above_hull_meV_per_atom": 29, "magnetic_order": "none"}, "notes_on_the_results": {"notes": ["Within 1.5 eV of the Fermi level the density of states, per eV and atom and averaged over about 0.1 eV, is highest (1.55) at −1.05 eV. It stays above half of that from −1.43 to −0.33 eV. Unaveraged, it is under 0.002, as in a gap or a very light band, from about +0.73 to +1.48 eV."]}, "run_times": {"this_property": ["Our DFT code, r²SCAN+rVV10 single point with density of states, 2 runs (12 atoms, 8×8×8 k-mesh, 14×14×14 k-mesh for the density of states): 43 to 44 s each on 16 vCPUs (AMD EPYC).", "Of these, the runs added for the analysis of the shells (methods run: r²SCAN+rVV10) used 11 vCPU-minutes.", "Of these, the runs added for the analysis of the Fermi level (methods run: r²SCAN+rVV10) used 12 vCPU-minutes.", "A calculation may also rest on runs that weren't added for it."]}}